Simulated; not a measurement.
{"formula": "TiTa2Nb6", "space_group": "C2/m", "property": "relaxed structure and formation energy", "method": {"name": "r²SCAN", "program": "dft", "known_error": "On alloys and other crystals with few anions or none in our tests, it missed measured formation enthalpies by 0.05 eV per atom and volumes by 1.5% on average. Its competing phases and elements may have used any of our builds. Put on one zero, their energies agreed within 0.13 meV per atom in nine of ten, but about one magnetic run in fifty ended in another state."}, "notes": ["A learned potential took the relaxation's first steps, and DFT finished it. No distortion of lower symmetry was looked for, except any that an order of spins or orbitals brings, so the crystal may be unstable against one.", "The values with spin–orbit coupling rest on a further run, with no atom moved. All the others leave it out.", "The hull is built from a list of measured and predicted phases of these elements, in the same method. Most of those were relaxed by a learned potential and then loosely by DFT, which in a few left the potential's cell as it was.", "In our tests the cohesive energies of 22 transition metals missed by 0.4 eV per atom on average, and a compound carries its elements' errors in proportion.", "The states at the Fermi level are averaged over about 0.1 eV.", "A label such as Nb1 counts that element's sites, in the structure's order.", "The formation energy is relative to ω-Ti (lower in r²SCAN than its usual form), bcc Ta and bcc Nb.", "Our list of phases has no other structure of this formula, so none was compared."], "values": {"formation_energy_eV_per_atom": 0.011, "energy_above_hull_meV_per_atom": 14, "cohesive_energy_eV_per_atom": 6.57, "band_gap_eV": 0.0, "states_at_fermi_level_per_eV_per_atom": 1.37, "unenhanced_sommerfeld_coefficient_mJ_per_K2_per_mol_of_atoms": 3.22, "density_g_per_cm3": 9.96, "volume_Å3_per_atom": 17.91, "magnetic_order": "none", "formation_energy_with_spin_orbit_eV_per_atom": 0.009, "band_gap_with_spin_orbit_eV": 0.0, "states_at_fermi_level_with_spin_orbit_per_eV_per_atom": 1.37, "dimensions_of_bonding": 3, "is_polar": false, "nearest_neighbours_Å": {"Nb–Nb": 2.77, "Ta–Nb": 2.84, "Ti–Nb": 2.85}, "neighbours": {"Ti": "10 Nb (4 at 2.85, 2 at 2.90 and 4 at 3.26 Å) and 4 Ta (2 at 2.91 and 2 at 3.24 Å)", "Ta": "11 Nb at 2.84 to 3.33 Å, 1 Ta at 2.85 Å and 2 Ti at 2.91 and 3.24 Å", "Nb1": "9 Nb (6 at 2.81 to 2.89 and 3 at 3.33 to 3.37 Å), 4 Ta (1 at 2.86, 2 at 3.22 and 1 at 3.33 Å) and 1 Ti at 2.90 Å", "Nb2": "9 Nb (5 at 2.77 to 2.86 and 4 at 3.30 to 3.37 Å), 3 Ta (2 at 2.89 and 1 at 2.90 Å) and 2 Ti at 3.26 Å", "Nb3": "8 Nb (4 at 2.77 to 2.83 and 4 at 3.27 to 3.37 Å), 4 Ta (2 at 2.84 and 2 at 3.30 Å) and 2 Ti at 2.85 Å"}, "lowest_mixture_of_other_formulas": [{"formula": "Ta3Nb13", "space_group": "Amm2", "share_of_atoms": 0.627, "formation_energy_eV_per_atom": -0.003, "structure_is_from": "Alexandria"}, {"formula": "Ta2Nb3", "space_group": "C2/m", "share_of_atoms": 0.261, "formation_energy_eV_per_atom": -0.005, "structure_is_by_analogy": true}, {"formula": "Ti", "share_of_atoms": 0.111}], "energy_above_that_mixture_meV_per_atom": 14}, "structure": {"cell": {"a": 13.575, "b": 4.68, "c": 5.458, "beta": 111.57}, "sites": [["Ti", "2a", 0, 0, 0], ["Ta", "4i", 0.1118, 0, 0.5679], ["Nb", "4i", 0.2266, 0, 0.1243], ["Nb", "4i", 0.3373, 0, 0.6723], ["Nb", "4i", 0.4468, 0, 0.2243]], "relaxed_in": "r²SCAN", "before_relaxation": {"source": "a calculated one from the Alexandria database", "space_group": "C2/m", "cell": {"a": 13.596, "b": 4.695, "c": 5.484, "beta": 111.49}, "sites": [["Ti", "2a", 0, 0, 0], ["Ta", "4i", 0.1117, 0, 0.5659], ["Nb", "4i", 0.226, 0, 0.1215], ["Nb", "4i", 0.337, 0, 0.6719], ["Nb", "4i", 0.4466, 0, 0.224]]}}, "notes_on_the_results": {"notes": ["The relaxed crystal is itself among the listed phases, one from Alexandria.", "No lower state came from starting with parallel or opposed spins."]}, "run_times": {"relaxation_and_ground_state": ["The learned potential PET-MAD, first guess at the structure, which DFT may not use (9 atoms): 13 s on 4 vCPUs (AMD EPYC).", "r²SCAN single point, 17 runs (9 atoms): from 8 s (200 k-points, light settings) to 37 s (200 k-points, spin-polarised, light settings) on 4 vCPUs (AMD EPYC), summing to 5.6 min.", "r²SCAN single point, 5 runs: from 12 s (9 atoms, 576 k-points) to 26 s (18 atoms, 128 k-points, spin-polarised, light settings) on 16 vCPUs (AMD EPYC), summing to 1.7 min.", "r²SCAN relaxation, 2 runs (9 atoms): 13 s (243 k-points, 7 steps) and 19 s (576 k-points, 5 steps) on 16 vCPUs (AMD EPYC).", "r²SCAN single point with band energies (9 atoms, 315 k-points, bands at 372 k-points): 16 s on 16 vCPUs (AMD EPYC).", "r²SCAN single point with density of states (9 atoms, 128 k-points, 1,024-point k-mesh for the density of states): 15 s on 16 vCPUs (AMD EPYC).", "r²SCAN+SOC single point with density of states (9 atoms, 128 k-points, 1,024-point k-mesh for the density of states): 37 s on 16 vCPUs (AMD EPYC).", "Together these used 77 vCPU-minutes."]}}